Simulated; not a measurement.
{"formula": "Sr2BN2Cl", "space_group": "Pnma", "property": "relaxed structure and formation energy", "method": {"name": "r²SCAN", "program": "dft", "known_error": "On compounds other than oxides and halides in our tests, it missed measured formation enthalpies by 0.06 eV per atom and volumes by 1.6% on average. Its competing phases and elements may have used any of our builds. Put on one zero, their energies agreed within 0.13 meV per atom in nine of ten, but about one magnetic run in fifty ended in another state."}, "notes": ["A learned potential took the relaxation's first steps, and DFT finished it. No distortion of lower symmetry was looked for, except any that an order of spins or orbitals brings, so the crystal may be unstable against one.", "The hull is built from a list of measured and predicted phases of these elements, in the same method. Most of those were relaxed by a learned potential and then loosely by DFT, which in a few left the potential's cell as it was.", "A label such as Sr1 counts that element's sites, in the structure's order.", "Our list of phases has no other structure of this formula, so none was compared.", "The gap in r²SCAN is typically 20 to 30% too narrow, by our tests."], "values": {"formation_energy_eV_per_atom": -1.712, "energy_above_hull_meV_per_atom": 0, "cohesive_energy_eV_per_atom": 5.15, "band_gap_eV": 3.22, "gap_is_direct": false, "least_direct_gap_eV": 3.35, "density_g_per_cm3": 3.46, "volume_Å3_per_atom": 19.95, "magnetic_order": "none", "dimensions_of_bonding": 3, "is_polar": false, "nearest_neighbours_Å": {"B–N": 1.34, "Sr–N": 2.51, "Sr–Cl": 3.0}, "neighbours": {"Sr1": "4 N (2 at 2.57, 1 at 2.58 and 1 at 2.72 Å) and 2 Cl at 3.04 Å [SrN₄Cl₂ octahedron, angles 82 to 109°]", "Sr2": "3 N (2 at 2.51 and 1 at 2.72 Å), 1 B at 2.95 Å and 3 Cl (1 at 3.00 and 2 at 3.12 Å) [2 more B at 3.24 Å]", "B": "2 N at 1.34 and 1.35 Å (177° apart)", "N1": "1 B at 1.34 Å and 3 Sr (2 at 2.51 and 1 at 2.58 Å)", "N2": "1 B at 1.35 Å and 4 Sr (2 at 2.57 and 2 at 2.72 Å)", "Cl": "5 Sr (1 at 3.00, 2 at 3.04 and 2 at 3.12 Å)"}, "shortest_distances_of_other_pairs_Å": {"Sr–Sr": 3.7}, "lowest_mixture_of_other_formulas": [{"formula": "Sr3B2N4", "space_group": "P2_12_12_1", "share_of_atoms": 0.75, "formation_energy_eV_per_atom": -1.288, "structure_is_from": "OQMD"}, {"formula": "SrCl2", "space_group": "Fm-3m", "share_of_atoms": 0.25, "formation_energy_eV_per_atom": -2.853, "structure_is_from": "the Materials Project"}], "energy_above_that_mixture_meV_per_atom": -33}, "measured": ["Measured at an unlisted temperature: a = 12.408 Å, b = 4.161 Å and c = 9.170 Å (Rohrer and Nesper, Journal of Solid State Chemistry, 1998; COD 1511040). The relaxed volume is 1.1% larger. In the measured cell, the relaxed fractional coordinates put every atom within 0.11 Å of its measured place.", "Measured on Sr2(BN2)Cl (orthorhombic): density 3.501 g/cm³ (X-ray density).", "Measured on Sr2(BN2)Cl (orthorhombic): density 3.48 g/cm³ (X-ray density).", "Measured: volume 19.87 Å³/atom (diffraction).", "Measured: volume 19.73 Å³/atom (diffraction)."], "structure": {"cell": {"a": 12.43, "b": 4.177, "c": 9.222}, "sites": [["Sr", "4c", 0.0876, 0.25, 0.1171], ["Sr", "4c", 0.1703, 0.25, 0.5596], ["B", "4c", 0.3338, 0.25, 0.3285], ["N", "4c", 0.2856, 0.25, 0.199], ["N", "4c", 0.3773, 0.25, 0.4624], ["Cl", "4c", 0.4376, 0.25, 0.8549]], "relaxed_in": "r²SCAN", "before_relaxation": {"source": "a measured one from the Crystallography Open Database", "space_group": "Pnma", "cell": {"a": 12.408, "b": 4.161, "c": 9.17}, "sites": [["Sr", "4c", 0.0874, 0.25, 0.1177], ["Sr", "4c", 0.1701, 0.25, 0.5483], ["B", "4c", 0.3336, 0.25, 0.3278], ["N", "4c", 0.2856, 0.25, 0.1982], ["N", "4c", 0.3776, 0.25, 0.4624], ["Cl", "4c", 0.4381, 0.25, 0.8552]]}}, "notes_on_the_results": {"notes": ["Through its 4 N and 2 Cl, Sr1 shares edges with 7 Sr, and corners with 5 Sr (Sr–Cl/N–Sr 107 to 176°). Through its 3 N and 3 Cl, Sr2 shares edges with 7 Sr, and corners with 5 Sr (Sr–Cl/N–Sr 107 to 176°). That count leaves out B.", "The formation energy is relative to fcc Sr (ferromagnetic in r²SCAN, unlike the real metal; the moments lower that metal by about 8 meV per Sr atom), α-rhombohedral B, N₂ molecules and Cl₂ molecules.", "The relaxed crystal is itself among the listed phases, one from the Materials Project, and the Materials Project or the COD lists a sample in its space group.", "No moments survive from a start with parallel spins.", "The band gap is indirect, from the zone-boundary point k = (0, 0.5, 0.5) to Γ. The least direct gap lies at Γ. Here k is in the reciprocal axes of the conventional cell."]}, "run_times": {"relaxation_and_ground_state": ["r²SCAN single point, 2 runs (24 atoms): 17 s (20 k-points, spin-polarised) and 29 s (84 k-points) on 4 vCPUs (Intel Xeon 6975P-C).", "r²SCAN relaxation (24 atoms, 20 k-points, 6 steps): 27 s on 4 vCPUs (Intel Xeon Platinum 8488C).", "r²SCAN single point with band energies, 2 runs (24 atoms, 20 k-points): 25 s (bands at 14 k-points) and 31 s (bands at 55 k-points) on 4 vCPUs (Intel Xeon).", "Together these used 8.6 vCPU-minutes."]}}